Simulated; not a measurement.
{"formula": "K3NpO2F5", "space_group": "I4_1/a", "property": "core-level binding energy in X-ray photoemission", "of": {"line": "K 2p3/2"}, "method": {"name": "HSE06 without the valence electrons' spin–orbit coupling, with a core electron taken out of one atom in a supercell of 44 atoms, and the valence electrons relaxed (ΔSCF)", "program": "dft", "known_error": "In our tests without moments, this calculation in HSE06 missed 25 measured lines of B to Ti by 0.45 eV on average, mostly on the low side."}, "notes": ["The spins were started in the crystal's ferromagnetic order.", "Counted from the valence band's top, an energy tells as much of that top as of the atom's charge, and a spectrum that is counted from the Fermi level would lie higher.", "The sites of K are numbered as the structure lists them, and a value without a site is the mean over its atoms.", "The energies are the calculation's own, with no measured line to set their scale. In the supercell, the DFT code's search for a lower state of the electrons was off. Satellites, vibrations and surfaces are left out.", "The remaining notes are on the crystal's structure and ground state.", "A partly filled 5f shell has several states in r²SCAN, and a calculation can end in one that is up to 0.1 eV per atom above the lowest, with another gap and another ranking of the magnetic orders.", "The ground state's moments on neptunium are the spins alone, without the orbital moments that spin–orbit coupling brings. The real moments on neptunium, and their order, may be quite different, or they may vanish.", "r²SCAN puts the filled 5f levels of neptunium too high and the empty ones too low, so the real gap may be much wider than r²SCAN's, as it was by 1.5 to 2 eV in our tests of three dioxides.", "With spin–orbit coupling a gap in r²SCAN is usually too narrow, so it needn't be nearer the real one than the gap without.", "r²SCAN can choose the wrong magnetic order, or give one to a crystal that really has none."], "caution": "The crystal's structure or ground state is in some doubt; see the notes after the results.", "structure": {"origin_choice": 2, "cell": {"a": 9.099, "c": 18.008}, "sites": [["K", "4a", 0, 0.25, 0.125], ["K", "4b", 0, 0.25, 0.625], ["K", "16f", 0.207, 0.0141, 0.4853], ["Np", "8e", 0, 0.25, 0.3514], ["O", "16f", 0.0441, 0.4424, 0.8991], ["F", "8e", 0, 0.25, 0.4796], ["F", "16f", 0.0194, 0.3961, 0.2524], ["F", "16f", 0.0541, 0.4798, 0.3936]], "relaxed_in": "r²SCAN", "starting_structure": "a measured one from the Crystallography Open Database"}, "values": {"binding_energy_from_the_valence_band_top_eV": 289.09, "binding_energy_from_the_valence_band_top_by_site_eV": {"K1": 288.98, "K2": 288.63, "K3": 289.23}, "counted_from": "the valence band's top"}, "ground_state": {"method": "r²SCAN", "program": "dft", "energy_above_hull_meV_per_atom": 0, "magnetic_order": "ferromagnetic", "kind_of_order_is_decided_in_this_method": false}, "notes_on_the_results": {"notes": ["The same calculation in plain r²SCAN gives a mean of 293.37 eV. Part of that difference is the core's own, and alike in all of the element's crystals.", "The hole leaves the supercell charged. The DFT code adds 0.96 eV for its periodic images, with the electrons' permittivity of 2.3 to 2.4 that it gives in PBEsol+U.", "The remaining notes are on the crystal's structure and ground state.", "The magnetic order is undecided, since the lowest states are too close to rank with confidence.", "The ground state's band edges weren't searched for again with spin–orbit coupling, so its gap with that may be too wide."]}, "run_times": {"this_property": ["HSE06 single point (44 atoms, 16 k-points, spin-polarised): 23 min on 16 vCPUs (AMD EPYC).", "PBEsol+U DFPT permittivity and Born charges with their ground state (44 atoms, 32 k-points, spin-polarised): 37 min on 16 vCPUs (AMD EPYC).", "pydefect, image-charge correction: 2 s on 4 vCPUs (AMD EPYC).", "HSE06 ΔSCF core-level binding energy from a ground state and a core-hole run, 2 runs (44 atoms, 16 k-points, spin-polarised): 31 to 33 min each on 16 vCPUs (AMD EPYC).", "HSE06 ΔSCF core-level binding energy from a ground state and a core-hole run (44 atoms, 16 k-points, spin-polarised): 95 min on 32 vCPUs (AMD EPYC).", "r²SCAN single point (44 atoms, 16 k-points, spin-polarised): 40 s on 16 vCPUs (AMD EPYC).", "r²SCAN ΔSCF core-level binding energy from a ground state and a core-hole run, 3 runs (44 atoms, 16 k-points, spin-polarised): 80 s to 3.2 min each on 16 vCPUs (AMD EPYC), summing to 6.0 min.", "Together these used 85 vCPU-hours."]}}